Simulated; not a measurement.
{"formula": "LiTeF5", "space_group": "Cc", "property": "band gap", "method": {"name": "HSE06, without phonons or spin–orbit coupling, but for the values that name the coupling", "program": "dft"}, "notes": ["The change that spin–orbit coupling makes to the gap is from HSE06 made self-consistent with it.", "Coordinates of k are in the reciprocal axes of the conventional cell."], "caution": "The crystal's structure or ground state is in some doubt; see the notes after the results.", "structure": {"cell": {"a": 9.18, "b": 6.976, "c": 7.126, "beta": 113.81}, "sites": [["Li", "4a", 0, 0.1654, 0], ["Te", "4a", 0.2147, 0.2813, 0.7056], ["F", "4a", 0.0878, 0.3315, 0.8704], ["F", "4a", 0.1434, 0.0085, 0.6843], ["F", "4a", 0.3256, 0.4724, 0.3187], ["F", "4a", 0.3553, 0.1936, 0.9632], ["F", "4a", 0.4024, 0.2084, 0.6471]], "relaxed_in": "r²SCAN", "starting_structure": "a calculated one from the Alexandria database"}, "values": {"band_gap_eV": 7.06, "gap_type": "indirect", "valence_top_at": "Γ", "conduction_bottom_at": "zone-boundary point k = (0.5, 0.5, −0.5)", "least_direct_gap_eV": 7.22, "least_direct_gap_at": "zone-boundary point k = (0.5, 0.5, −0.5)", "band_gap_with_spin_orbit_eV": 6.97, "least_direct_gap_with_spin_orbit_eV": 7.12}, "ground_state": {"method": "r²SCAN", "program": "dft", "energy_above_hull_meV_per_atom": 7, "band_gap_eV": 6.11, "band_gap_with_spin_orbit_eV": 6.01, "magnetic_order": "none"}, "notes_on_the_results": {"notes": ["The remaining notes are on the crystal's structure and ground state.", "The crystal lies 7 meV per atom above another structure of this formula, one built by analogy with a form of NaTeF₅, in space group Pnma."], "on_the_method": {"known_error": "In our tests on 19 halides to which it gave over 6 eV, HSE06 was 2 eV narrower than the measured gap on average."}}, "run_times": {"this_property": ["HSE06 single point with band energies, 2 runs (14 atoms): 9 s (18 k-points, bands at 1 k-point) and 32 s (30 k-points, bands at 6 k-points) on 16 vCPUs (Intel Xeon).", "HSE06+SOC single point with band energies (14 atoms, 18 k-points, bands at 1 k-point): 78 s on 16 vCPUs (Intel Xeon).", "Together these used 32 vCPU-minutes."]}}